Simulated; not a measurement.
{"formula": "PaAmO4", "space_group": "P4/mmm", "property": "band gap", "method": {"name": "HSE06, without phonons or spin–orbit coupling", "program": "our DFT code", "known_error": "In our tests on four magnetic dioxides of actinides, HSE06 missed the measured gap by 0.3 eV on average."}, "notes": ["Whether the gap is direct is judged in the zone of the magnetic cell, which is twice as large as the crystal's primitive cell and folds its bands.", "With americium this gap may depend on the code: in our one test, of its diiodide, VASP's was 0.4 eV narrower than our DFT code's.", "HSE06 with spin–orbit coupling isn't set up here for magnets.", "Spin–orbit coupling, which is left out, splits a partly filled f shell, and may change this gap markedly.", "The remaining notes are on the crystal's structure and ground state.", "Nearly all the compounds of Am from which the hull is built are copies of like elements' compounds, so a missing competing phase is likelier than usual.", "Few compounds of Pa have been made, so a missing competing phase is likelier than usual.", "A partly filled 5f shell has several states in r²SCAN, and a calculation can end in one that is up to 0.1 eV per atom above the lowest, with another gap and another ranking of the magnetic orders. In our tests against measurement, r²SCAN bound trivalent americium too weakly, by about 0.8 eV for each Am atom, and tetravalent by 0.4. So it can make americium divalent where it really isn't.", "The ground state's moments on americium are the spins alone, without the orbital moments that spin–orbit coupling brings. In trivalent americium, the usual kind, the orbital moment cancels the spin, so americium may really have no moment.", "r²SCAN puts the filled 5f levels of americium too high and the empty ones too low, so the real gap may be much wider than r²SCAN's, as it was by 1.5 to 2 eV in our tests of three dioxides.", "The ground state's two gaps alone don't show whether spin–orbit coupling has inverted the bands.", "r²SCAN can choose the wrong magnetic order, or give one to a crystal that really has none."], "structure": {"cell": {"a": 3.829, "c": 5.488}, "sites": [["Pa", "1a", 0, 0, 0], ["Am", "1d", 0.5, 0.5, 0.5], ["O", "4i", 0, 0.5, 0.2343]], "relaxed_in": "r²SCAN", "starting_structure": "a guess, made by putting other elements into another crystal's structure, with its cell estimated from like compounds, by learned potentials and a fit to DFT's volumes"}, "values": {"band_gap_eV": 2.3, "gap_type": "indirect", "least_direct_gap_eV": 2.7, "band_gap_with_spin_orbit_eV": null}, "ground_state": {"method": "r²SCAN", "program": "our DFT code", "energy_above_hull_meV_per_atom": 13, "band_gap_eV": 0.67, "band_gap_with_spin_orbit_eV": 0.36, "magnetic_order": "antiferromagnetic"}, "notes_on_the_results": {"notes": ["The remaining notes are on the crystal's structure and ground state.", "The crystal lies 13 meV per atom above another structure of this formula, one built by analogy with a form of NdPaO₄, in space group R-3m."]}, "run_times": {"this_property": ["Our DFT code, HSE06 single point with band energies, 2 runs (12 atoms, 54 k-points, bands at 6 k-points, spin-polarised): 2.4 to 3.5 min each on 16 vCPUs (Intel Xeon).", "Our DFT code, PBEsol+U single point, 2 runs (12 atoms, 16 k-points, spin-polarised): 14 s each on 4 vCPUs (Intel Xeon).", "Our DFT code, PBEsol+U search for the lowest filling of the orbitals (12 atoms, 16 k-points, spin-polarised, light settings): 24 s on 4 vCPUs (Intel Xeon).", "Together these used 99 vCPU-minutes."]}}